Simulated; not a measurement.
{"formula": "ZrNi2Si2", "space_group": "P4/nmm", "property": "orbital make-up of the electronic states", "method": {"name": "r²SCAN, with Löwdin's projections of the states", "program": "our DFT code", "known_error": "In our tests on 61 crystals, our DFT code and VASP agreed within 0.05 eV on a centre and 1 point on a share nine times in ten, but another choice of orbitals often changes a share by 10 to 60% of itself, and typically moves a centre by 0.1 eV, or by 0.3 for an early metal's d and 0.7 for a metal's p."}, "notes": ["Our DFT code projects the states on free atoms' orbitals, made orthogonal by Löwdin's method, and our own script averages over energy, so counts and shares are approximate.", "A shell's centre is the mean energy of the middle 80% of its filled states, over all its element's atoms, and its marks are the means around their 10% and 90% points. Its count includes its share of the bonds, so a formally empty shell has one too.", "Energies are from the Fermi level, and states are counted down to −12 eV, or −17 for Zr 4d and Si 3p. A shell may have gaps between its marks, so its centre is a mean and needn't be a level. Weight in a distant band can pull a mark far out, and the centre too.", "Densities of states are of both spins, and are converged to about 5%, except beside narrow peaks and in dips. Those at the Fermi level are averaged over about 0.1 eV, so beside a steep edge they take in its tail.", "The rest of the states lies in shells that aren't named, such as most elements' outer s, or in no orbital, as between the atoms. Most metals' empty p shells aren't projected on, so their neighbours' counts and shares take in part of that weight."], "structure": {"origin_choice": 2, "cell": {"a": 3.823, "c": 9.241}, "sites": [["Zr", "2c", 0.25, 0.25, 0.252], ["Ni", "2a", 0.75, 0.25, 0], ["Ni", "2c", 0.25, 0.25, 0.6264], ["Si", "2b", 0.75, 0.25, 0.5], ["Si", "2c", 0.25, 0.25, 0.867]], "relaxed_in": "r²SCAN", "starting_structure": "a calculated one from the Alexandria database"}, "values": {"filled_shells": {"Zr 4d": {"electrons_per_atom": 3.2, "centre_eV": -2.71, "lower_mark_eV": -7.1, "upper_mark_eV": -0.5}, "Ni 3d": {"electrons_per_atom": 8.9, "centre_eV": -2.82, "lower_mark_eV": -4.6, "upper_mark_eV": -1.3}, "Si 3p": {"electrons_per_atom": 3.0, "centre_eV": -4.31, "lower_mark_eV": -7.8, "upper_mark_eV": -1.3}}, "states_at_the_fermi_level_per_eV_per_atom": 0.36, "mean_states_per_eV_per_atom_in_ranges_from_the_fermi_level": {"−1.5 to 0 eV": 0.53, "−0.3 to 0 eV": 0.39, "0 to 0.3 eV": 0.44, "0 to 1.5 eV": 0.31}, "shares_at_the_fermi_level_percent": {"Ni 3d": 41, "Zr 4d": 34, "Si 3p": 17, "the rest": 9}, "states_at_the_fermi_level_per_eV_per_atom_of_its_element": {"Zr 4d": 0.6, "Ni 3d": 0.37, "Si 3p": 0.15}}, "ground_state": {"method": "r²SCAN", "program": "our DFT code", "energy_above_hull_meV_per_atom": 11, "magnetic_order": "none"}, "notes_on_the_results": {"notes": ["Within 1.5 eV of the Fermi level the density of states, per eV and atom and averaged over about 0.1 eV, is highest (0.95) at the lower end of that range. Within 1.5 eV of the Fermi level it is lowest (0.17) at +1.15 eV.", "The remaining notes are on the crystal's structure and ground state.", "The crystal lies 11 meV per atom above another structure of this formula, a measured one (COD 1530965) in space group I4/mmm."]}, "run_times": {"this_property": ["Our DFT code, r²SCAN single point with density of states (10 atoms, 324 k-points, 2,023-point k-mesh for the density of states): 12 s on 16 vCPUs (AMD EPYC)."]}}